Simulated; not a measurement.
{"formula": "Nb2Mo4Al3C3", "space_group": "C2/c", "property": "Bader charges", "method": {"name": "r²SCAN, with Bader's analysis of the density", "program": "our DFT code", "known_error": "In our tests on over 100 crystals, our DFT code's and VASP's mean charges of an element differed by 0.01 e in the median, and by about 0.3 e at most, in perchlorates, where our DFT code's match a calculation with all the electrons."}, "notes": ["A Bader charge is not an oxidation state: in a salt it's usually smaller, and in an alloy it also counts how the atoms share the space.", "Our own script averages the atoms' charges, and gives any maximum of the density on a bond between two like atoms of a non-metal or metalloid to those atoms.", "Electrons between the atoms, as in an electride, count as an atom's unless the density has a maximum there."], "values": {"mean_charges_e": {"Nb": 1.15, "Mo": 0.27, "Al": 0.44, "C": -1.56}, "mean_basin_volumes_Å3": {"Nb": 14.4, "Mo": 16.2, "Al": 13.7, "C": 9.6}}, "structure": {"cell": {"a": 9.163, "b": 5.292, "c": 13.831, "beta": 102.76}, "sites": [["Nb", "8f", 0.0512, 0.0836, 0.9026], ["Mo", "8f", 0.1114, 0.417, 0.0851], ["Mo", "8f", 0.2218, 0.4161, 0.4149], ["Al", "4e", 0, 0.5346, 0.25], ["Al", "8f", 0.1906, 0.107, 0.2494], ["C", "4c", 0.25, 0.25, 0], ["C", "8f", 0.0816, 0.2447, 0.4999]], "relaxed_in": "r²SCAN", "starting_structure": "a calculated one from the Open Quantum Materials Database"}, "ground_state": {"method": "r²SCAN", "program": "our DFT code", "energy_above_hull_meV_per_atom": 71, "magnetic_order": "none"}, "run_times": {"this_property": ["Our DFT code, r²SCAN single point with Bader charges (24 atoms, 300 k-points): 1.7 min on 16 vCPUs (Intel Xeon)."]}}